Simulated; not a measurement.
{"subject": "Diffusion of Ni in place of Al, with one Al vacancy, along the Σ3 (112)[1-10] symmetric tilt boundary of Al3Sc (L12)", "series": ["Vacancies, alone or with a guest, diffusing along the Σ3 (112)[1-10] symmetric tilt boundary of Al3Sc (L12), in which the moving element changes", "Diffusion of Ni in place of Al, with one Al vacancy, along grain boundaries of Al3Sc (L12), in which the boundary changes"], "method": "Plane-wave PAW r²SCAN, at a cutoff of 480 eV, with no spin–orbit coupling, zero-point energy, tunnelling or entropy. The periodic cell has 240 sites and one defect, 13.6 Å from its images. Its size is fixed, as are the atoms at its second boundary, 12.8 Å away. The perfect crystal's cell has 108 sites, and meshes that are about as dense. A learned potential proposed the defect's forms and the hops between them, some of several atoms at once, within about 4.5 Å of the boundary. An optimiser of ours then relaxed on r²SCAN's forces the forms that might be lowest, and the forms and saddles of the lowest routes, aiming at 0.03 eV/Å, on 2 k-points and with a Gaussian smearing of 0.25 eV. It passed by those of the host's hops that the potential, corrected by the case's DFT results, put about 0.3 eV or more under their route's top. Hops in which atoms pass from site to site in a ring round the cell, or that take an antisite about half its width from the rest of the defect, were left out. Each relaxed hop was traced from end to end, in steps that move no atom by more than about 1 Å, so a short one may have no points but its ends and its top. No frequencies were calculated. Each energy is a single point on 15 k-points, with a search for lower electronic states, extrapolated from a smearing of 0.15 eV. There the program solves a few k-points and interpolates to the rest, and the search's trials take a coarser mesh. The other methods are such single points on r²SCAN's deciding structures, on 15 k-points, scaled to their own volume of Al3Sc: PBEsol (360 eV, lengths × 0.9961) and RPBE (360 eV, lengths × 1.0128). Lengths, charges and moments are r²SCAN's. A route is a chain of hops that carries Ni on without end, at least partly along the named direction, and its migration barrier is its highest point over that defect's lowest form. A guest and its vacancy or extra atom travel together, within about half the cell's width, so routes on which they part are left out. Of the host's atoms only Al was sent from site to site, so forms and routes with antisites weren't sought, though any that turned up count. They could raise or lower the barrier. Each migration barrier counts from the lowest state in its own cell, so where the boundary binds the mover it can have a higher one than the crystal and still carry more.", "known_errors": "In random cases without a gap, a second search, twice as hard and on another potential, changed the easiest direction's value by 0.03 eV on average (2% of the mean value), and by over 0.1 eV in 4 of 32, and the other direction's by 0.02 eV on average (1% of the mean value), and by over 0.1 eV in 3 of 32. In tests, mostly of metals' grain boundaries, a new search in a cell of about twice the area changed the easiest direction's value by 0.15 eV on average (8% of the mean value), and by over 0.1 eV in 7 of 12, and the other direction's by 0.13 eV on average (6% of the mean value), and by over 0.1 eV in 3 of 11. One ordered boundary or interface at 0 K isn't a real one, which is more disordered and has many routes. ", "lab_check": "Too few measurements could be compared to pass or fail our migration barriers in conducting compounds. The mean error of r²SCAN was 1.56 eV for 3 loosely measured activation energies of guests in films of TiN (205% of their size, with all of ours too high). Such measurements disagree widely, and a film may have open gaps between its grains.", "clean_boundary": {"method": "r²SCAN", "crystal": "L12", "sigma": 3, "disorientation_deg": 60.0, "energy_J_m2": 0.94, "excess_volume_A": 0.29, "roomiest_hole_radius_A": 2.17, "roomiest_hole_radius_in_the_bulk_A": 2.04, "repeat_in_coincidence_cells": 2, "found_by": "A search of 9,263 trials on interatomic potentials, ranked by the learned PET-MAD, varied the grains' slide, the boundary's number of atoms and its repeat, at the crystal's composition. r²SCAN relaxed the lowest candidates, and this is the lowest of those that ended soundly, or the simplest that ties with it. Another form lies within 3% of its energy.", "parted_faces": "That work of separation is to the faces that its cut leaves. "}, "in_the_perfect_crystal": [{"defect": "Ni in place of Al, with one Al vacancy", "searched": {"PET-MAD": {"starts": 30, "forms": 10, "paths": 31}, "r²SCAN": {"forms": 10, "paths": 6, "further_tops_looked_at": 2}}, "forms": [{"form": "A", "Ni": {"neighbours_A": {"Al": [2.76, 2.76, 2.76, 2.77, 2.78, 2.78, 2.78, 2.79], "Sc": [2.91, 2.91, 2.93, 2.93]}, "next_atom_beyond_those_A": 4.07, "Voronoi_volume_A3": 15.8, "from_the_nearest_Al_site_A": 0.02, "Bader_charge_e": -1.17, "moment_muB": 0.0}, "emptiest_Al_site_before_it_was_emptied": {"neighbours_A": {"Sc": [2.89, 2.89, 2.89, 2.89], "Al": [2.89, 2.89, 2.89, 2.89, 2.89, 2.89, 2.89, 2.89]}, "next_atom_beyond_those_A": 4.09, "Voronoi_volume_A3": 17.1}, "nearest_atom_to_that_site_now_A": 2.85, "Ni_to_that_A": 5.76, "over_the_lowest_form_eV": {"r²SCAN": 0.0}}, {"form": "B", "Ni": {"neighbours_A": {"Al": [2.75, 2.76, 2.76, 2.77, 2.78, 2.79, 2.79, 2.8], "Sc": [2.91, 2.93, 2.93, 2.94]}, "next_atom_beyond_those_A": 4.06, "Voronoi_volume_A3": 15.9, "from_the_nearest_Al_site_A": 0.02, "Bader_charge_e": -1.15, "moment_muB": -0.0}, "emptiest_Al_site_before_it_was_emptied": {"neighbours_A": {"Sc": [2.89, 2.89, 2.89, 2.89], "Al": [2.89, 2.89, 2.89, 2.89, 2.89, 2.89, 2.89, 2.89]}, "next_atom_beyond_those_A": 4.09, "Voronoi_volume_A3": 17.1}, "nearest_atom_to_that_site_now_A": 2.86, "Ni_to_that_A": 5.8, "over_the_lowest_form_eV": {"r²SCAN": 0.02}}, {"form": "C", "Ni": {"neighbours_A": {"Al": [2.75, 2.76, 2.76, 2.77, 2.77, 2.78, 2.79, 2.81], "Sc": [2.92, 2.92, 2.92, 2.93]}, "next_atom_beyond_those_A": 4.07, "Voronoi_volume_A3": 15.8, "from_the_nearest_Al_site_A": 0.02, "Bader_charge_e": -1.17, "moment_muB": 0.0}, "emptiest_Al_site_before_it_was_emptied": {"neighbours_A": {"Sc": [2.89, 2.89, 2.89, 2.89], "Al": [2.89, 2.89, 2.89, 2.89, 2.89, 2.89, 2.89, 2.89]}, "next_atom_beyond_those_A": 4.09, "Voronoi_volume_A3": 17.1}, "nearest_atom_to_that_site_now_A": 2.85, "Ni_to_that_A": 5.02, "over_the_lowest_form_eV": {"r²SCAN": 0.03}}, {"form": "D", "Ni": {"neighbours_A": {"Al": [2.73, 2.73, 2.73, 2.73, 2.81, 2.81, 2.81, 2.82], "Sc": [2.92, 2.92, 2.92, 2.92]}, "next_atom_beyond_those_A": 4.02, "Voronoi_volume_A3": 15.8, "from_the_nearest_Al_site_A": 0.05, "Bader_charge_e": -1.18, "moment_muB": -0.0}, "emptiest_Al_site_before_it_was_emptied": {"neighbours_A": {"Sc": [2.89, 2.89, 2.89, 2.89], "Al": [2.89, 2.89, 2.89, 2.89, 2.89, 2.89, 2.89, 2.89]}, "next_atom_beyond_those_A": 4.09, "Voronoi_volume_A3": 17.1}, "nearest_atom_to_that_site_now_A": 2.86, "Ni_to_that_A": 4.14, "over_the_lowest_form_eV": {"r²SCAN": 0.09}}], "main_hops": [{"hop": 1, "between_forms": ["A", "one that isn't listed"], "atoms_that_move_A": [["Al", 2.85]], "Al_at_the_top": {"neighbours_A": {"Al": [2.54, 2.54, 2.95, 2.96], "Sc": [2.77, 2.77]}, "next_atom_beyond_those_A": 3.44, "Voronoi_volume_A3": 21.7, "Bader_charge_e": -0.73, "moment_muB": 0.0}, "top_over_the_lowest_form_eV": {"r²SCAN": 1.12}}, {"hop": 2, "between_forms": ["one that isn't listed", "D"], "atoms_that_move_A": [["Al", 2.83]], "Al_at_the_top": {"neighbours_A": {"Al": [2.54, 2.54, 2.94, 2.95], "Sc": [2.76, 2.77]}, "next_atom_beyond_those_A": 3.43, "Voronoi_volume_A3": 21.6, "Bader_charge_e": -0.73, "moment_muB": -0.0}, "top_over_the_lowest_form_eV": {"r²SCAN": 1.13}}, {"hop": 3, "between_forms": ["D", "D"], "atoms_that_move_A": [["Ni", 4.19]], "Ni_at_the_top": {"neighbours_A": {"Al": [2.27, 2.27, 2.27, 2.27]}, "next_atom_beyond_those_A": 3.5, "Voronoi_volume_A3": 19.1, "Bader_charge_e": -2.52, "moment_muB": -0.0}, "top_over_its_two_ends_eV": {"r²SCAN": [1.15, 1.15]}, "top_over_the_lowest_form_eV": {"r²SCAN": 1.24}}], "lowest_route_in_any_direction": {"hops_in_a_repeat": 9, "repeat_A": 4.09, "highest_hop": 3, "migration_barrier_eV": {"r²SCAN": 1.24, "RPBE": 1.19}}}], "at_the_boundary": [{"defect": "Ni in place of Al, with one Al vacancy", "searched": {"PET-MAD": {"starts": 292, "forms": 306, "paths": 498}, "r²SCAN": {"forms": 33, "paths": 19, "further_tops_looked_at": 10}}, "forms": [{"form": "A", "Ni": {"height_A": 1.87, "neighbours_A": {"Al": [2.51, 2.51, 2.72, 2.72, 2.72, 2.72, 2.8, 2.81], "Sc": [2.75, 2.96, 2.96]}, "next_atom_beyond_those_A": 3.96, "Voronoi_volume_A3": 15.0, "from_the_nearest_Al_site_A": 0.14, "Bader_charge_e": -1.47, "moment_muB": -0.0}, "emptiest_Al_site_before_it_was_emptied": {"height_A": 0.87, "neighbours_A": {"Sc": [2.82, 2.82, 3.1], "Al": [2.84, 2.84, 2.9, 2.9, 2.98, 2.98, 3.04, 3.04]}, "next_atom_beyond_those_A": 3.5, "Voronoi_volume_A3": 18.5}, "nearest_atom_to_that_site_now_A": 2.75, "Ni_to_that_A": 3.95, "over_the_lowest_form_eV": {"r²SCAN": 0.0}}, {"form": "B", "Ni": {"height_A": 1.88, "neighbours_A": {"Al": [2.48, 2.53, 2.67, 2.67, 2.67, 2.69, 2.74, 2.79], "Sc": [2.73, 2.94, 3.1]}, "next_atom_beyond_those_A": 3.92, "Voronoi_volume_A3": 14.6, "from_the_nearest_Al_site_A": 0.18, "moment_muB": 0.0}, "emptiest_Al_site_before_it_was_emptied": {"height_A": 0.42, "neighbours_A": {"Al": [2.72, 2.72, 2.73, 2.76, 2.91, 2.97], "Sc": [2.76, 2.79, 2.88, 2.93]}, "next_atom_beyond_those_A": 3.67, "Voronoi_volume_A3": 17.3}, "nearest_atom_to_that_site_now_A": 2.5, "Ni_to_that_A": 4.92, "over_the_lowest_form_eV": {"r²SCAN": 0.01}}, {"form": "C", "Ni": {"height_A": 0.44, "neighbours_A": {"Al": [2.47, 2.54, 2.57, 2.64, 2.68, 2.79], "Sc": [2.71, 2.77, 2.77]}, "next_atom_beyond_those_A": 3.82, "Voronoi_volume_A3": 15.8, "from_the_nearest_Al_site_A": 0.27, "Bader_charge_e": -1.85, "moment_muB": -0.0}, "emptiest_Al_site_before_it_was_emptied": {"height_A": 0.87, "neighbours_A": {"Sc": [2.82, 2.82, 3.1], "Al": [2.84, 2.84, 2.9, 2.9, 2.98, 2.98, 3.04, 3.04]}, "next_atom_beyond_those_A": 3.5, "Voronoi_volume_A3": 18.5}, "nearest_atom_to_that_site_now_A": 2.51, "Ni_to_that_A": 3.13, "over_the_lowest_form_eV": {"r²SCAN": 0.03}}, {"form": "D", "Ni": {"height_A": 0.39, "neighbours_A": {"Al": [2.48, 2.56, 2.6, 2.64, 2.67, 2.84], "Sc": [2.67, 2.69, 2.8]}, "next_atom_beyond_those_A": 3.42, "Voronoi_volume_A3": 15.4, "from_the_nearest_Al_site_A": 0.22, "moment_muB": 0.0}, "emptiest_Al_site_before_it_was_emptied": {"height_A": 0.42, "neighbours_A": {"Al": [2.72, 2.72, 2.73, 2.76, 2.91, 2.97], "Sc": [2.76, 2.79, 2.88, 2.93]}, "next_atom_beyond_those_A": 3.67, "Voronoi_volume_A3": 17.3}, "nearest_atom_to_that_site_now_A": 2.4, "Ni_to_that_A": 3.12, "over_the_lowest_form_eV": {"r²SCAN": 0.15}}, {"form": "E", "Ni": {"height_A": 1.88, "neighbours_A": {"Al": [2.51, 2.59, 2.63, 2.63, 2.66, 2.66, 2.97, 2.97], "Sc": [2.93, 2.95, 2.97]}, "next_atom_beyond_those_A": 3.88, "Voronoi_volume_A3": 15.3, "from_the_nearest_Al_site_A": 0.12, "Bader_charge_e": -1.59, "moment_muB": 0.0}, "emptiest_Al_site_before_it_was_emptied": {"height_A": 0.35, "neighbours_A": {"Al": [2.67, 2.78, 2.78, 2.82, 2.85, 2.9, 2.91], "Sc": [2.77, 2.79, 2.84]}, "next_atom_beyond_those_A": 3.46, "Voronoi_volume_A3": 17.1}, "nearest_atom_to_that_site_now_A": 2.51, "Ni_to_that_A": 3.89, "over_the_lowest_form_eV": {"r²SCAN": 0.22}}, {"form": "F", "Ni": {"height_A": 0.7, "neighbours_A": {"Al": [2.32, 2.36, 2.37, 2.47, 2.47], "Sc": [2.62]}, "next_atom_beyond_those_A": 3.44, "Voronoi_volume_A3": 16.9, "from_the_nearest_Al_site_A": 1.84, "Bader_charge_e": -2.87, "moment_muB": -0.0}, "emptiest_Al_site_before_it_was_emptied": {"height_A": 0.35, "neighbours_A": {"Al": [2.67, 2.78, 2.78, 2.82, 2.85, 2.9, 2.91], "Sc": [2.77, 2.79, 2.84]}, "next_atom_beyond_those_A": 3.46, "Voronoi_volume_A3": 17.1}, "nearest_atom_to_that_site_now_A": 1.92, "Ni_to_that_A": 1.92, "over_the_lowest_form_eV": {"r²SCAN": 0.26}}, {"form": "G", "Ni": {"height_A": 0.45, "neighbours_A": {"Al": [2.51, 2.54, 2.63, 2.67, 2.71, 2.77, 2.97], "Sc": [2.7, 2.84, 2.84]}, "next_atom_beyond_those_A": 3.62, "Voronoi_volume_A3": 15.4, "from_the_nearest_Al_site_A": 0.16, "moment_muB": -0.0}, "emptiest_Al_site_before_it_was_emptied": {"height_A": 1.86, "neighbours_A": {"Al": [2.76, 2.78, 2.81, 2.84, 2.84, 2.86, 2.93, 2.99], "Sc": [2.91, 2.91, 2.92]}, "next_atom_beyond_those_A": 3.93, "Voronoi_volume_A3": 17.4}, "nearest_atom_to_that_site_now_A": 2.57, "Ni_to_that_A": 3.79, "over_the_lowest_form_eV": {"r²SCAN": 0.43}}, {"form": "H", "Ni": {"height_A": 0.37, "neighbours_A": {"Al": [2.57, 2.57, 2.6, 2.61, 2.76, 3.09], "Sc": [2.63, 2.86, 2.86, 2.86]}, "next_atom_beyond_those_A": 3.63, "Voronoi_volume_A3": 15.8, "from_the_nearest_Al_site_A": 0.12, "moment_muB": 0.0}, "emptiest_Al_site_before_it_was_emptied": {"height_A": 0.89, "neighbours_A": {"Al": [2.73, 2.76, 2.79, 2.85, 2.86, 2.91, 2.92, 3.04], "Sc": [2.95, 2.98, 3.08]}, "next_atom_beyond_those_A": 3.94, "Voronoi_volume_A3": 17.8}, "nearest_atom_to_that_site_now_A": 2.65, "Ni_to_that_A": 3.89, "over_the_lowest_form_eV": {"r²SCAN": 0.51}}, {"form": "I", "Ni": {"height_A": 1.28, "neighbours_A": {"Al": [2.55, 2.56, 2.57, 2.62, 2.93, 2.94, 3.13, 3.27], "Sc": [2.83, 2.86, 2.93]}, "next_atom_beyond_those_A": 3.78, "Voronoi_volume_A3": 17.0, "from_the_nearest_Al_site_A": 0.42, "Bader_charge_e": -1.45, "moment_muB": 0.0}, "emptiest_Al_site_before_it_was_emptied": {"height_A": 0.35, "neighbours_A": {"Al": [2.67, 2.78, 2.78, 2.82, 2.85, 2.9, 2.91], "Sc": [2.77, 2.79, 2.84]}, "next_atom_beyond_those_A": 3.46, "Voronoi_volume_A3": 17.1}, "nearest_atom_to_that_site_now_A": 2.59, "Ni_to_that_A": 4.81, "over_the_lowest_form_eV": {"r²SCAN": 0.57}}, {"form": "J", "Ni": {"height_A": 1.35, "neighbours_A": {"Al": [2.52, 2.53, 2.59, 2.62, 2.89, 2.92, 3.28], "Sc": [2.83, 2.85, 2.87]}, "next_atom_beyond_those_A": 3.75, "Voronoi_volume_A3": 17.6, "from_the_nearest_Al_site_A": 0.49, "Bader_charge_e": -1.58, "moment_muB": -0.0}, "emptiest_Al_site_before_it_was_emptied": {"height_A": 0.89, "neighbours_A": {"Al": [2.73, 2.76, 2.79, 2.85, 2.86, 2.91, 2.92, 3.04], "Sc": [2.95, 2.98, 3.08]}, "next_atom_beyond_those_A": 3.94, "Voronoi_volume_A3": 17.8}, "nearest_atom_to_that_site_now_A": 2.74, "Ni_to_that_A": 3.36, "over_the_lowest_form_eV": {"r²SCAN": 0.72}}, {"form": "K", "Ni": {"height_A": 0.43, "neighbours_A": {"Al": [2.56, 2.6, 2.61, 2.91, 2.98], "Sc": [2.63, 2.67, 2.69, 2.76]}, "next_atom_beyond_those_A": 3.4, "Voronoi_volume_A3": 16.1, "from_the_nearest_Al_site_A": 0.27, "Bader_charge_e": -1.66, "moment_muB": 0.0}, "emptiest_Al_site_before_it_was_emptied": {"height_A": 0.89, "neighbours_A": {"Al": [2.73, 2.76, 2.79, 2.8, 2.86, 3.02, 3.12], "Sc": [2.88, 2.88, 2.95, 3.11]}, "next_atom_beyond_those_A": 3.93, "Voronoi_volume_A3": 17.9}, "nearest_atom_to_that_site_now_A": 2.38, "Ni_to_that_A": 3.01, "over_the_lowest_form_eV": {"r²SCAN": 0.88}}], "main_hops": [{"hop": 1, "between_forms": ["D", "F"], "atoms_that_move_A": [["Ni", 2.12]], "Ni_at_the_top": {"height_A": 0.47, "neighbours_A": {"Al": [2.36, 2.41, 2.42], "Sc": [2.5]}, "next_atom_beyond_those_A": 2.86, "Voronoi_volume_A3": 17.1, "Bader_charge_e": -2.01, "moment_muB": -0.0}, "top_over_its_two_ends_eV": {"r²SCAN": [0.78, 0.66]}, "top_over_the_lowest_form_eV": {"r²SCAN": 0.92}}, {"hop": 2, "between_forms": ["one that isn't listed", "one that isn't listed"], "atoms_that_move_A": [["Al", 2.47]], "Al_at_the_top": {"height_A": 0.91, "neighbours_A": {"Al": [2.49, 2.77, 2.89, 2.99], "Sc": [2.69], "Ni": [2.99]}, "next_atom_beyond_those_A": 3.36, "Voronoi_volume_A3": 21.8, "moment_muB": 0.0}, "top_over_the_lowest_form_eV": {"r²SCAN": 1.07}}, {"hop": 3, "between_forms": ["one that isn't listed", "H"], "atoms_that_move_A": [["Al", 2.81]], "Al_at_the_top": {"height_A": 0.13, "neighbours_A": {"Al": [2.46, 2.75, 2.83], "Sc": [2.65], "Ni": [3.0]}, "next_atom_beyond_those_A": 3.21, "Voronoi_volume_A3": 21.7, "moment_muB": 0.0}, "top_over_the_lowest_form_eV": {"r²SCAN": 1.08}}, {"hop": 4, "between_forms": ["K", "H"], "atoms_that_move_A": [["Al", 3.0]], "Al_at_the_top": {"height_A": 0.74, "neighbours_A": {"Al": [2.75, 2.76, 2.79, 2.82, 2.98], "Sc": [2.79, 2.81]}, "next_atom_beyond_those_A": 3.37, "Voronoi_volume_A3": 20.7, "Bader_charge_e": -0.31, "moment_muB": -0.0}, "top_over_its_two_ends_eV": {"r²SCAN": [0.28, 0.65]}, "top_over_the_lowest_form_eV": {"r²SCAN": 1.16}}, {"hop": 5, "between_forms": ["J", "I"], "atoms_that_move_A": [["Al", 2.89]], "Al_at_the_top": {"height_A": 0.13, "neighbours_A": {"Al": [2.49, 2.68, 2.94, 3.15, 3.22], "Sc": [2.71]}, "next_atom_beyond_those_A": 3.29, "Voronoi_volume_A3": 22.4, "moment_muB": 0.0}, "top_over_its_two_ends_eV": {"r²SCAN": [0.62, 0.78]}, "top_over_the_lowest_form_eV": {"r²SCAN": 1.35}}, {"hop": 6, "between_forms": ["E", "G"], "atoms_that_move_A": [["Ni", 3.74]], "Ni_at_the_top": {"height_A": 0.68, "neighbours_A": {"Al": [2.29, 2.3, 2.33, 2.38, 2.51, 2.87], "Sc": [2.82]}, "next_atom_beyond_those_A": 3.63, "Voronoi_volume_A3": 16.4, "Bader_charge_e": -2.71, "moment_muB": -0.0}, "top_over_its_two_ends_eV": {"r²SCAN": [1.14, 0.92]}, "top_over_the_lowest_form_eV": {"r²SCAN": 1.35}}], "lowest_route_along_[1-10]": {"hops_in_a_repeat": 20, "repeat_A": {"[1-10]": 11.56, "[11-1]": 0.0}, "highest_hop": 4, "migration_barrier_eV": {"r²SCAN": 1.16, "PBEsol": 1.12, "RPBE": 1.02}}, "lowest_route_along_[11-1]": {"hops_in_a_repeat": 12, "repeat_A": {"[1-10]": 0.0, "[11-1]": 7.08}, "highest_hop": 6, "migration_barrier_eV": {"r²SCAN": 1.35, "PBEsol": 1.51, "RPBE": 1.3}}}], "result": {"in the perfect crystal": {"migration_barrier_eV": {"r²SCAN": 1.24, "RPBE": 1.19}}, "along [1-10]": {"migration_barrier_eV": {"r²SCAN": 1.16, "PBEsol": 1.12, "RPBE": 1.02}}, "along [11-1]": {"migration_barrier_eV": {"r²SCAN": 1.35, "PBEsol": 1.51, "RPBE": 1.3}}, "segregation_energy_eV_negative_if_bound": {"r²SCAN": -0.55, "PBEsol": -0.53, "RPBE": -0.35}, "easiest_top_over_the_lowest_state_in_the_perfect_crystal_eV": {"r²SCAN": 0.61, "PBEsol": 0.59, "RPBE": 0.66}, "easiest_direction_less_the_perfect_crystal_eV": {"r²SCAN": -0.08, "RPBE": -0.18}, "with_the_segregation_energy_counted": {"about": "That difference plus the segregation energy is the change in the activation energy of the flux that this defect carries, while it's dilute and in equilibrium with the perfect crystal. A strongly bound one soon fills its sites, and then gains less. Another defect may carry more.", "easiest_direction_less_the_perfect_crystal_eV": {"r²SCAN": -0.63, "RPBE": -0.53}}, "log10_rates": {"about": "The common logarithm of (kT/h) exp(−E/kT), per second, with that migration barrier as E. The prefactor is assumed, and entropies and correlation are left out, so it may be off by a few powers of ten. It's for a defect that is already there.", "at_100_C": {"easiest direction": {"r²SCAN": -2.8, "PBEsol": -2.2, "RPBE": -0.9, "spread": 1.9}, "perfect crystal": {"r²SCAN": -3.9, "PBEsol": -6.7, "RPBE": -3.2, "spread": 3.5}}, "at_400_C": {"easiest direction": {"r²SCAN": 4.5, "PBEsol": 4.8, "RPBE": 5.5, "spread": 1.0}, "perfect crystal": {"r²SCAN": 3.9, "PBEsol": 2.3, "RPBE": 4.2, "spread": 1.9}}}}, "structures": {"of": "Ni in place of Al, with one Al vacancy, at the boundary, relaxed in r²SCAN", "cell_A": [[11.5587, 7.0782, 0.0], [-11.5587, 7.0782, 0.0], [0.0, 0.0, 25.6101]], "boundary_at_z_A": 12.81, "symbols": "Sc Sc Sc Sc Sc Sc Sc Sc Sc Sc Al Al Al Al Al Al Al Al Al Al Al Al Al Al Al Al Al Al Al Al Al Al Al Al Al Al Al Al Al Al Sc Sc Sc Sc Sc Sc Sc Sc Sc Sc Sc Sc Sc Sc Sc Sc Sc Sc Sc Sc Sc Sc Sc Sc Sc Sc Sc Sc Sc Sc Sc Sc Sc Sc Sc Sc Sc Sc Sc Sc Sc Sc Sc Sc Sc Sc Sc Sc Sc Sc Al Al Al Al Al Al Al Al Al Al Al Al Al Al Al Al Al Al Al Al Al Al Al Al Al Al Al Al Al Al Al Al Al Al Al Al Al Al Al Al Al Al Al Al Al Al Al Al Al Al Al Al Al Al Al Al Al Al Al Al Al Al Al Al Al Al Al Al Al Al Al Al Al Al Al Al Al Al Al Al Al Al Al Al Al Al Al Al Al Al Al Al Al Al Al Al Al Al Al Al Al Al Al Al Al Al Al Al Al Al Al Al Al Al Al Al Al Al Al Al Al Al Al Al Al Al Al Al Al Al Al Al Al Al Al Al Al Al Al Al Al Al Al Al Al Al Al Al Ni", "lowest_form_A": [[0.0, 2.24, 0.12], [2.96, 2.21, 0.86], [8.6, 2.21, 0.86], [2.88, 4.8, 23.65], [8.68, 4.8, 23.65], [0.0, 9.32, 0.12], [2.96, 9.29, 0.86], [8.6, 9.29, 0.86], [2.88, 11.88, 23.65], [8.68, 11.88, 23.65], [4.39, 4.61, 0.35], [7.17, 4.61, 0.35], [1.48, 4.7, 0.42], [10.07, 4.7, 0.42], [5.78, 2.12, 0.87], [1.39, 7.02, 1.83], [10.17, 7.02, 1.83], [7.18, 6.94, 1.86], [4.37, 6.94, 1.86], [5.78, 4.84, 23.7], [0.0, 4.73, 23.75], [10.0, 0.05, 24.72], [7.21, 0.09, 24.72], [4.35, 0.09, 24.72], [1.56, 0.05, 24.72], [4.39, 11.69, 0.35], [7.17, 11.69, 0.35], [1.48, 11.78, 0.42], [10.07, 11.78, 0.42], [5.78, 9.2, 0.87], [1.39, 14.1, 1.83], [10.17, 14.1, 1.83], [7.18, 14.02, 1.86], [4.37, 14.02, 1.86], [5.78, 11.91, 23.7], [0.0, 11.81, 23.75], [10.0, 7.13, 24.72], [7.21, 7.17, 24.72], [4.35, 7.17, 24.72], [1.56, 7.13, 24.72], [5.78, 4.56, 2.78], [0.0, 4.61, 2.78], [8.68, 6.96, 4.36], [2.89, 6.96, 4.36], [0.0, 2.25, 5.98], [5.78, 2.23, 6.03], [2.9, 4.59, 7.78], [8.66, 4.59, 7.78], [5.78, 6.9, 9.36], [0.0, 6.97, 9.4], [8.74, 2.27, 10.86], [2.82, 2.27, 10.86], [0.02, 4.83, 12.93], [8.53, 4.86, 13.62], [3.03, 4.86, 13.63], [5.78, 2.5, 15.57], [0.01, 2.47, 15.57], [2.89, 0.12, 17.14], [8.67, 0.12, 17.14], [0.0, 4.82, 18.77], [5.78, 4.85, 18.81], [8.66, 2.47, 20.56], [2.89, 2.47, 20.56], [5.78, 0.13, 22.14], [-0.0, 0.1, 22.21], [5.78, 11.64, 2.78], [0.0, 11.69, 2.78], [8.67, 14.04, 4.37], [2.89, 14.04, 4.37], [0.0, 9.32, 5.98], [5.78, 9.3, 6.0], [2.9, 11.68, 7.78], [8.66, 11.68, 7.77], [5.78, 14.02, 9.36], [-0.0, 14.05, 9.4], [8.67, 9.35, 10.84], [2.89, 9.35, 10.84], [-0.01, 11.91, 12.93], [8.61, 11.96, 13.65], [2.95, 11.96, 13.65], [5.78, 9.6, 15.57], [-0.01, 9.54, 15.58], [2.89, 7.19, 17.15], [8.67, 7.2, 17.15], [0.0, 11.9, 18.77], [5.78, 11.92, 18.8], [8.67, 9.55, 20.56], [2.89, 9.55, 20.56], [5.78, 7.21, 22.14], [0.0, 7.18, 22.21], [8.66, 4.57, 2.75], [2.9, 4.57, 2.75], [1.43, 2.22, 3.42], [10.13, 2.22, 3.42], [7.22, 2.2, 3.48], [4.34, 2.2, 3.48], [0.0, 6.97, 4.36], [5.78, 6.95, 4.36], [1.45, 4.61, 5.23], [10.11, 4.61, 5.23], [7.23, 4.6, 5.23], [4.33, 4.6, 5.24], [8.67, 2.24, 6.01], [2.89, 2.25, 6.01], [4.33, 6.94, 6.87], [7.23, 6.94, 6.87], [10.12, 6.95, 6.87], [1.45, 6.95, 6.87], [0.0, 4.61, 7.75], [5.78, 4.58, 7.75], [7.16, 2.25, 8.6], [4.4, 2.25, 8.6], [10.13, 2.23, 8.48], [1.43, 2.23, 8.48], [8.65, 6.93, 9.39], [2.91, 6.93, 9.39], [1.51, 4.7, 10.38], [10.06, 4.7, 10.38], [7.14, 4.53, 10.5], [4.42, 4.52, 10.5], [-0.02, 2.34, 10.94], [1.55, 7.04, 11.91], [4.34, 6.97, 11.91], [7.22, 6.97, 11.91], [10.01, 7.04, 11.91], [7.1, 2.45, 13.05], [4.46, 2.45, 13.05], [10.08, 2.38, 13.22], [1.48, 2.38, 13.22], [10.19, 0.05, 14.62], [1.37, 0.05, 14.62], [4.36, 0.16, 14.64], [7.2, 0.15, 14.64], [2.93, 2.53, 15.51], [8.63, 2.53, 15.51], [10.12, 4.86, 16.19], [1.44, 4.86, 16.2], [4.35, 4.88, 16.27], [7.21, 4.87, 16.27], [-0.0, 0.1, 17.14], [5.78, 0.12, 17.15], [10.11, 2.46, 18.01], [1.45, 2.46, 18.02], [4.33, 2.47, 18.02], [7.22, 2.47, 18.03], [2.89, 4.82, 18.78], [8.67, 4.82, 18.78], [7.23, 0.13, 19.66], [4.33, 0.13, 19.66], [1.44, 0.11, 19.66], [10.12, 0.11, 19.66], [0.0, 2.46, 20.54], [5.78, 2.49, 20.55], [4.33, 4.86, 21.28], [7.23, 4.86, 21.28], [1.43, 4.84, 21.28], [10.13, 4.83, 21.28], [2.9, 0.12, 22.18], [8.66, 0.12, 22.18], [10.06, 2.38, 23.17], [1.49, 2.38, 23.18], [4.36, 2.42, 23.28], [7.2, 2.42, 23.28], [8.66, 11.65, 2.75], [2.9, 11.65, 2.75], [1.42, 9.29, 3.41], [10.14, 9.29, 3.41], [7.22, 9.28, 3.48], [4.34, 9.27, 3.47], [0.0, 14.05, 4.36], [5.78, 14.04, 4.36], [1.45, 11.69, 5.23], [10.12, 11.69, 5.23], [7.23, 11.69, 5.24], [4.34, 11.69, 5.24], [8.68, 9.32, 5.99], [2.88, 9.32, 5.99], [4.33, 14.04, 6.89], [7.23, 14.04, 6.89], [10.13, 14.03, 6.87], [1.44, 14.03, 6.87], [0.0, 11.68, 7.75], [5.78, 11.66, 7.76], [7.23, 9.28, 8.47], [4.33, 9.28, 8.47], [10.12, 9.31, 8.48], [1.44, 9.31, 8.48], [8.66, 14.04, 9.38], [2.9, 14.03, 9.38], [1.49, 11.77, 10.38], [10.07, 11.77, 10.38], [7.2, 11.76, 10.52], [4.36, 11.76, 10.52], [5.78, 9.29, 10.89], [0.02, 9.42, 10.94], [1.55, 14.1, 11.91], [4.35, 14.15, 11.88], [7.21, 14.16, 11.88], [10.01, 14.1, 11.91], [7.17, 9.57, 13.15], [4.39, 9.57, 13.14], [10.07, 9.45, 13.22], [1.49, 9.45, 13.22], [5.78, 12.08, 13.64], [10.16, 7.13, 14.62], [1.4, 7.13, 14.62], [4.38, 7.21, 14.63], [7.18, 7.21, 14.63], [2.91, 9.58, 15.53], [8.65, 9.58, 15.53], [10.15, 11.94, 16.2], [1.41, 11.94, 16.2], [4.34, 11.96, 16.26], [7.22, 11.96, 16.26], [0.0, 7.17, 17.14], [5.78, 7.2, 17.15], [10.11, 9.54, 18.01], [1.44, 9.54, 18.02], [4.33, 9.55, 18.02], [7.22, 9.55, 18.02], [2.88, 11.91, 18.78], [8.68, 11.91, 18.78], [7.23, 7.21, 19.66], [4.33, 7.21, 19.66], [1.44, 7.19, 19.66], [10.12, 7.19, 19.66], [-0.0, 9.54, 20.54], [5.78, 9.57, 20.55], [4.33, 11.94, 21.27], [7.23, 11.94, 21.27], [1.43, 11.92, 21.28], [10.13, 11.92, 21.28], [2.9, 7.2, 22.19], [8.66, 7.2, 22.18], [10.06, 9.46, 23.17], [1.49, 9.46, 23.18], [4.36, 9.49, 23.28], [7.2, 9.5, 23.28], [5.78, 2.11, 10.94]], "top_of_the_easiest_route_A": [[0.0, 2.24, 0.12], [2.96, 2.21, 0.86], [8.6, 2.21, 0.86], [2.88, 4.8, 23.65], [8.68, 4.8, 23.65], [0.0, 9.32, 0.12], [2.96, 9.29, 0.86], [8.6, 9.29, 0.86], [2.88, 11.88, 23.65], [8.68, 11.88, 23.65], [4.39, 4.61, 0.35], [7.17, 4.61, 0.35], [1.48, 4.7, 0.42], [10.07, 4.7, 0.42], [5.78, 2.12, 0.87], [1.39, 7.02, 1.83], [10.17, 7.02, 1.83], [7.18, 6.94, 1.86], [4.37, 6.94, 1.86], [5.78, 4.84, 23.7], [0.0, 4.73, 23.75], [10.0, 0.05, 24.72], [7.21, 0.09, 24.72], [4.35, 0.09, 24.72], [1.56, 0.05, 24.72], [4.39, 11.69, 0.35], [7.17, 11.69, 0.35], [1.48, 11.78, 0.42], [10.07, 11.78, 0.42], [5.78, 9.2, 0.87], [1.39, 14.1, 1.83], [10.17, 14.1, 1.83], [7.18, 14.02, 1.86], [4.37, 14.02, 1.86], [5.78, 11.91, 23.7], [0.0, 11.81, 23.75], [10.0, 7.13, 24.72], [7.21, 7.17, 24.72], [4.35, 7.17, 24.72], [1.56, 7.13, 24.72], [5.78, 4.56, 2.78], [0.0, 4.62, 2.78], [8.68, 6.97, 4.36], [2.89, 6.96, 4.36], [0.0, 2.26, 5.98], [5.79, 2.23, 6.01], [2.89, 4.61, 7.77], [8.68, 4.61, 7.78], [5.78, 6.95, 9.33], [0.01, 7.0, 9.43], [8.72, 2.32, 10.89], [2.87, 2.28, 10.85], [-0.06, 4.86, 12.93], [8.6, 4.85, 13.6], [2.94, 4.85, 13.66], [5.78, 2.49, 15.57], [-0.01, 2.47, 15.58], [2.88, 0.1, 17.16], [8.68, 0.12, 17.12], [-0.0, 4.82, 18.77], [5.78, 4.83, 18.79], [8.66, 2.47, 20.55], [2.89, 2.47, 20.56], [5.78, 0.13, 22.14], [-0.0, 0.1, 22.21], [5.78, 11.64, 2.78], [0.0, 11.69, 2.78], [8.68, 14.05, 4.37], [2.89, 14.04, 4.36], [0.0, 9.34, 5.99], [5.78, 9.31, 6.0], [2.9, 11.69, 7.79], [8.66, 11.69, 7.78], [5.81, 14.03, 9.39], [0.0, 14.06, 9.4], [8.68, 9.36, 10.85], [2.9, 9.35, 10.85], [-0.05, 11.86, 12.99], [8.58, 11.84, 13.75], [2.94, 11.93, 13.66], [5.78, 9.58, 15.58], [-0.02, 9.52, 15.53], [2.87, 7.18, 17.14], [8.67, 7.18, 17.16], [-0.01, 11.9, 18.77], [5.77, 11.91, 18.81], [8.66, 9.54, 20.57], [2.88, 9.54, 20.56], [5.78, 7.2, 22.14], [-0.0, 7.18, 22.2], [8.66, 4.57, 2.75], [2.9, 4.57, 2.75], [1.43, 2.22, 3.42], [10.14, 2.22, 3.42], [7.23, 2.2, 3.48], [4.34, 2.2, 3.48], [0.0, 6.98, 4.36], [5.78, 6.96, 4.36], [1.44, 4.62, 5.23], [10.12, 4.62, 5.23], [7.23, 4.61, 5.23], [4.34, 4.61, 5.23], [8.68, 2.25, 6.0], [2.89, 2.25, 5.99], [4.33, 6.95, 6.86], [7.24, 6.95, 6.86], [10.12, 6.97, 6.87], [1.44, 6.97, 6.88], [-0.0, 4.62, 7.76], [5.78, 4.59, 7.75], [7.24, 2.23, 8.5], [4.34, 2.22, 8.49], [10.15, 2.25, 8.52], [1.44, 2.24, 8.48], [8.66, 6.96, 9.38], [2.91, 6.96, 9.38], [1.46, 4.71, 10.39], [10.09, 4.7, 10.38], [7.2, 4.68, 10.45], [4.36, 4.65, 10.47], [5.8, 2.27, 10.91], [-0.01, 2.36, 10.94], [1.65, 7.02, 11.92], [4.38, 6.97, 11.91], [7.21, 6.98, 11.9], [10.0, 7.02, 11.91], [7.23, 2.34, 13.16], [4.4, 2.45, 13.16], [1.46, 2.39, 13.22], [5.77, 4.94, 13.65], [10.03, 0.21, 14.29], [1.38, 0.05, 14.63], [4.37, 0.11, 14.66], [7.16, 0.07, 14.66], [2.9, 2.49, 15.54], [8.7, 2.47, 15.41], [10.12, 4.83, 16.18], [1.44, 4.84, 16.22], [4.34, 4.86, 16.26], [7.24, 4.84, 16.25], [-0.01, 0.09, 17.15], [5.78, 0.1, 17.16], [10.11, 2.46, 17.99], [1.44, 2.45, 18.02], [4.33, 2.46, 18.02], [7.24, 2.46, 18.0], [2.88, 4.82, 18.78], [8.68, 4.82, 18.78], [7.23, 0.12, 19.65], [4.32, 0.12, 19.66], [1.44, 0.11, 19.67], [10.11, 0.11, 19.66], [-0.0, 2.46, 20.55], [5.78, 2.48, 20.54], [4.33, 4.85, 21.27], [7.23, 4.85, 21.27], [1.43, 4.83, 21.28], [10.12, 4.83, 21.28], [2.9, 0.12, 22.18], [8.65, 0.12, 22.18], [10.06, 2.38, 23.17], [1.49, 2.38, 23.18], [4.36, 2.42, 23.28], [7.2, 2.42, 23.28], [8.66, 11.65, 2.75], [2.9, 11.65, 2.75], [1.43, 9.3, 3.42], [10.14, 9.3, 3.41], [7.22, 9.28, 3.48], [4.34, 9.28, 3.47], [0.0, 14.06, 4.35], [5.78, 14.04, 4.36], [1.45, 11.7, 5.23], [10.12, 11.7, 5.23], [7.23, 11.69, 5.24], [4.34, 11.69, 5.24], [8.68, 9.34, 5.99], [2.88, 9.33, 6.0], [4.34, 14.03, 6.88], [7.23, 14.03, 6.89], [10.13, 14.04, 6.88], [1.45, 14.04, 6.88], [0.01, 11.7, 7.75], [5.78, 11.67, 7.77], [7.24, 9.3, 8.47], [4.34, 9.29, 8.47], [10.13, 9.33, 8.48], [1.43, 9.33, 8.5], [8.69, 14.07, 9.38], [2.91, 14.03, 9.4], [1.47, 11.75, 10.39], [10.02, 11.84, 10.4], [7.21, 11.79, 10.64], [4.38, 11.76, 10.53], [5.79, 9.33, 10.89], [-0.04, 9.42, 11.09], [1.54, 14.09, 11.92], [4.32, 14.08, 11.92], [8.07, 14.03, 12.06], [7.16, 9.5, 13.16], [4.39, 9.54, 13.16], [10.08, 9.43, 13.22], [1.47, 9.41, 13.23], [5.77, 12.01, 13.68], [10.16, 7.11, 14.63], [1.31, 7.1, 14.62], [4.36, 7.2, 14.66], [7.18, 7.18, 14.66], [2.89, 9.57, 15.54], [8.66, 9.56, 15.56], [10.16, 12.0, 16.15], [1.41, 11.92, 16.2], [4.33, 11.94, 16.27], [7.23, 11.94, 16.3], [-0.02, 7.18, 17.13], [5.77, 7.18, 17.15], [10.11, 9.54, 18.02], [1.43, 9.53, 18.0], [4.32, 9.54, 18.03], [7.22, 9.53, 18.04], [2.87, 11.9, 18.79], [8.68, 11.9, 18.78], [7.23, 7.2, 19.66], [4.32, 7.2, 19.66], [1.43, 7.19, 19.66], [10.12, 7.19, 19.67], [-0.01, 9.54, 20.54], [5.77, 9.56, 20.56], [4.33, 11.93, 21.28], [7.23, 11.94, 21.27], [1.43, 11.91, 21.28], [10.12, 11.91, 21.28], [2.9, 7.2, 22.18], [8.65, 7.2, 22.19], [10.06, 9.46, 23.18], [1.49, 9.46, 23.17], [4.35, 9.49, 23.28], [7.2, 9.49, 23.28], [9.99, 2.56, 13.2]]}, "run_times": ["search for forms and paths on the learned potential PET-MAD (239 atoms): 7,579 s on 16 vCPUs (AMD EPYC).", "r²SCAN relaxations of forms, paths and saddles in the DFT code, 19 runs (239 atoms): 17 to 139 s each on one H100.", "force constants on the learned potential PET-MAD, from which DFT's optimiser starts, 18 runs (239 atoms): 71 to 381 s each on 8 vCPUs (AMD EPYC, Intel Xeon).", "search for forms and paths on the learned potential PET-MAD, 13 runs (107 to 239 atoms): 2 to 1,305 s each on 8 vCPUs (AMD EPYC, Intel Xeon).", "r²SCAN single point, with a search for lower electronic states, in the DFT code, 24 runs (107 to 240 atoms): 20 to 117 s each on one H100.", "r²SCAN single point, with a search for lower electronic states, in the DFT code (239 atoms): 1,101 s on 32 vCPUs (AMD EPYC 9755).", "PBEsol stresses of the perfect crystal, for its lattice, in the DFT code (4 atoms): 5 s on 16 vCPUs (AMD EPYC).", "PBEsol single point, with a search for lower electronic states, in the DFT code, 9 runs (107 to 240 atoms): 15 to 57 s each on one H100.", "RPBE stresses of the perfect crystal, for its lattice, in the DFT code (4 atoms): 5 s on 16 vCPUs (AMD EPYC).", "RPBE single point, with a search for lower electronic states, in the DFT code, 9 runs (107 to 240 atoms): 15 to 32 s each on one H100.", "r²SCAN relaxations of forms, paths and saddles in the DFT code, 17 runs (107 atoms): 164 to 1,366 s each on 8 vCPUs (AMD EPYC 9755).", "r²SCAN single point, with a search for lower electronic states, in the DFT code (108 atoms): 265 s on 8 vCPUs (AMD EPYC).", "PBEsol single point, with a search for lower electronic states, in the DFT code (108 atoms): 115 s on 8 vCPUs (AMD EPYC).", "RPBE single point, with a search for lower electronic states, in the DFT code (108 atoms): 105 s on 8 vCPUs (AMD EPYC)."]}